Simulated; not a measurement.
{"formula": "La2HfFe9", "space_group": "R-3m", "property": "orbital make-up of the electronic states", "method": {"name": "r²SCAN, with Löwdin's projections of the states", "program": "our DFT code", "known_error": "In our tests on 61 crystals, our DFT code and VASP agreed within 0.05 eV on a centre and 1 point on a share nine times in ten, but another choice of orbitals often changes a share by 10 to 60% of itself, and typically moves a centre by 0.1 eV, or by 0.3 for an early metal's d and 0.7 for a metal's p."}, "notes": ["Our DFT code projects the states on free atoms' orbitals, made orthogonal by Löwdin's method, and our own script averages over energy, so counts and shares are approximate.", "A shell's centre is the mean energy of the middle 80% of its filled states, over all its element's atoms, and its marks are the means around their 10% and 90% points. Its count includes its share of the bonds, so a formally empty shell has one too.", "Energies are from the Fermi level, and states are counted down to −12 eV, or −17 for La 5d and Hf 5d. A shell may have gaps between its marks, so its centre is a mean and needn't be a level. Weight in a distant band can pull a mark far out, and the centre too.", "Densities of states are of both spins, and are converged to about 5%, except beside narrow peaks and in dips. Those at the Fermi level are averaged over about 0.1 eV, so beside a steep edge they take in its tail.", "The rest of the states lies in shells that aren't named, such as most elements' outer s, or in no orbital, as between the atoms. Most metals' empty p shells aren't projected on, so their neighbours' counts and shares take in part of that weight.", "The d shell of La is wide enough to take in part of the neighbours' states, so its weight in the filled states and at the Fermi level can be too high.", "The f shell of La is empty in the free atom, so its count is mixed in from other states, and its weight in the filled states and at the Fermi level depends much on the projection.", "These states are calculated without spin–orbit coupling, which would split Hf 5d.", "The remaining notes are on the crystal's structure and ground state.", "r²SCAN puts the magnetic metals Cr, Fe and Co too low in energy beside many of their compounds, so one that has been made can seem unstable, most of all where that element is among its competing phases.", "r²SCAN can give a metal moments that are too large, or that the real one lacks, and can choose the wrong order."], "values": {"filled_shells": {"La 5d": {"electrons_per_atom": 2.9, "centre_eV": -2.32, "lower_mark_eV": -4.7, "upper_mark_eV": -0.5}, "La 4f": {"electrons_per_atom": 0.2, "centre_eV": -1.61, "lower_mark_eV": -3.6, "upper_mark_eV": -0.3}, "Hf 5d": {"electrons_per_atom": 3.0, "centre_eV": -2.44, "lower_mark_eV": -4.7, "upper_mark_eV": -0.5}, "Fe 3d": {"electrons_per_atom": 6.7, "centre_eV": -2.57, "lower_mark_eV": -4.3, "upper_mark_eV": -0.9}}, "states_at_the_fermi_level_per_eV_per_atom": 0.77, "mean_states_per_eV_per_atom_in_ranges_from_the_fermi_level": {"−1.5 to 0 eV": 1.11, "−0.3 to 0 eV": 0.76, "0 to 0.3 eV": 0.81, "0 to 1.5 eV": 1.0}, "shares_at_the_fermi_level_percent": {"Fe 3d": 59, "La 5d": 12, "Hf 5d": 8, "La 4f": 2, "the rest": 19}, "states_at_the_fermi_level_per_eV_per_atom_of_its_element": {"La 5d": 0.56, "La 4f": 0.1, "Hf 5d": 0.71, "Fe 3d": 0.6}}, "structure": {"cell": {"a": 5.062, "c": 25.539}, "sites": [["La", "6c", 0, 0, 0.1397], ["Hf", "3a", 0, 0, 0], ["Fe", "3b", 0, 0, 0.5], ["Fe", "6c", 0, 0, 0.3328], ["Fe", "18h", 0.1648, 0.8352, 0.4104]], "relaxed_in": "r²SCAN", "starting_structure": "a guess, made by putting other elements into a known structure and scaling its cell"}, "ground_state": {"method": "r²SCAN", "program": "our DFT code", "energy_above_hull_meV_per_atom": 195, "magnetic_order": "ferrimagnetic"}, "notes_on_the_results": {"notes": ["Within 1.5 eV of the Fermi level the density of states, per eV and atom and averaged over about 0.1 eV, is highest (1.78) at −1.20 eV. Within 1.5 eV of the Fermi level it is lowest (0.64) at −0.55 eV."]}, "run_times": {"this_property": ["Our DFT code, r²SCAN single point with density of states (12 atoms, 8×8×8 k-mesh, 15×15×15 k-mesh for the density of states, spin-polarised): 63 s on 16 vCPUs (AMD EPYC)."]}}